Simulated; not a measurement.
{"formula": "Sc3Pd2PtGa3", "space_group": "P-62m", "property": "plasma frequency and Fermi velocity", "method": {"name": "r²SCAN", "program": "The DFT code and BoltzTraP2 26.3.1", "known_error": "In our tests on 28 metals, its plasma frequencies missed the measured ones by 13% in the median and were mostly too high, most of all in the magnets Fe and FeSn, at 1.7 and 2.6 times the measured."}, "notes": ["BoltzTraP2 interpolated the bands from 740 irreducible k-points. The sums over the Fermi surface are at 300 K, without spin–orbit coupling. The plasma frequency is Drude's, unscreened. All electrons are taken to have one mean free path λ, which isn't calculated. Correlations that make electrons heavier are left out."], "structure": {"cell": {"a": 7.249, "c": 3.409}, "sites": [["Sc", "3f", 0.395, 0, 0], ["Pd", "2d", "1/3", "2/3", 0.5], ["Pt", "1a", 0, 0, 0], ["Ga", "3g", 0.7274, 0, 0.5]], "relaxed_in": "r²SCAN", "starting_structure": "a calculated one from the Open Quantum Materials Database"}, "values": {"plasma_frequency_eV": 3.67, "rms_fermi_velocity_1e5_m_per_s": 3.23, "resistivity_times_mean_free_path_1e-16_ohm_m2": 14.1, "lowest_plasma_frequency_eV": 3.22, "highest_plasma_frequency_eV": 4.43, "resistivity_times_mean_free_path_along_best_axis_1e-16_ohm_m2": 9.57, "resistivity_times_mean_free_path_along_worst_axis_1e-16_ohm_m2": 18.5}, "ground_state": {"method": "r²SCAN", "program": "dft", "energy_above_hull_meV_per_atom": 27, "magnetic_order": "none"}, "notes_on_the_results": {"notes": ["The plasma frequency is 3.22 eV in the ab plane and 4.43 along c, with a root mean square of 3.67. On their own k-mesh, these sums have 0.85 states per eV and atom at the Fermi level.", "The resistivity times λ is 18.5 × 10⁻¹⁶ Ω m² in the ab plane and 9.57 along c, with a harmonic mean of 14.1."]}, "run_times": {"this_property": ["r²SCAN single point with band energies, 2 runs (9 atoms, 432 k-points): 19 s (bands at 64 k-points) and 27 s (bands at 120 k-points) on 4 vCPUs (AMD EPYC).", "r²SCAN single point with band energies, 5 runs (9 atoms, 432 k-points): from 15 s (bands at 294 k-points) to 23 s (bands at 740 k-points) on 16 vCPUs (AMD EPYC), summing to 92 s.", "BoltzTraP2, band interpolation and Boltzmann transport, 4 runs (9 atoms, 6 bands): from 5 s (64 irreducible k-points) to 9 s (740 irreducible k-points) on 4 vCPUs (AMD EPYC), summing to 27 s.", "Together these used 29 vCPU-minutes."]}}